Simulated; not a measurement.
{"formula": "Mn7SnN2", "space_group": "P4/mmm", "property": "magnetic moments under pressure", "method": {"name": "r²SCAN, from cells of slightly less and more volume with the shape and atoms relaxed, at 0 K", "program": "dft", "known_error": "In our tests of r²SCAN on three strongly magnetic metals, the net moment's fall with pressure was within 12% of the measured one in two of them, but three times too small in YFe₂, and in 29 crystals whose d ln m/d ln V was 1 or more, another meta-GGA found no magnetic order in half, and typically differed by a factor of two in the rest."}, "notes": ["r²SCAN can give V, Cr or Mn moments that are too large, or that the real metal lacks, and may then make it far too soft. In one test, on ten metals in which a third or more of the atoms were of those elements and had at least 1 μB, three bulk moduli were 24 to 43% below the measured ones, and the rest within 18%.", "The values leave out spin–orbit coupling.", "The remaining notes are on the crystal's structure and ground state.", "r²SCAN can give a metal moments that are too large, or that the real one lacks, and can choose the wrong order.", "r²SCAN's large moments on Mn made several metals' volumes over 5% too large in our tests."], "structure": {"cell": {"a": 4.038, "c": 8.062}, "sites": [["Mn", "1a", 0, 0, 0], ["Mn", "1b", 0, 0, 0.5], ["Mn", "1c", 0.5, 0.5, 0], ["Mn", "4i", 0, 0.5, 0.2353], ["Sn", "1d", 0.5, 0.5, 0.5], ["N", "2g", 0, 0, 0.2442]], "relaxed_in": "r²SCAN", "starting_structure": "a calculated one from the Alexandria database"}, "values": {"log_moment_slope_with_log_volume": 0.74, "hydrostatic_bulk_modulus_GPa": 104}, "ground_state": {"method": "r²SCAN", "program": "dft", "energy_above_hull_meV_per_atom": 0, "magnetic_order": "ferrimagnetic"}, "notes_on_the_results": {"notes": ["With 2% less and more volume (steps of 0.02 in ln V), and the shape and atoms relaxed, in the same magnetic order, the pressure changes by +2.17 and −2.00 GPa, which is a bulk modulus of 104 GPa. Each 1% of volume changes a by 0.32% and c by 0.37%.", "The integral of the spin density's size, which is 2.68 μB per atom, changes by −1.50% when squeezed and by +1.44% when stretched, so d ln m/d ln V is 0.74. The net moment changes by −0.051 and +0.048 μB per formula unit."]}, "run_times": {"this_property": ["r²SCAN relaxation in a fixed cell, 5 runs (10 atoms, 648 k-points, spin-polarised): from 13 s (1 step) to 25 s (4 steps) on 16 vCPUs (AMD EPYC), summing to 93 s."]}}